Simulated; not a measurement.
{"formula": "Mg5ZrIr6", "space_group": "Cmmm", "property": "Bader charges", "method": {"name": "r²SCAN, with Bader's analysis of the density", "program": "our DFT code", "known_error": "In our tests on over 100 crystals, our DFT code's and VASP's mean charges of an element differed by 0.01 e in the median, and by about 0.3 e at most, in perchlorates, where our DFT code's match a calculation with all the electrons."}, "notes": ["A Bader charge is not an oxidation state: in a salt it's usually smaller, and in an alloy it also counts how the atoms share the space.", "Our own script averages the atoms' charges, and gives any maximum of the density on a bond between two like atoms of a non-metal or metalloid to those atoms.", "Electrons between the atoms, as in an electride, count as an atom's unless the density has a maximum there.", "The values leave out spin–orbit coupling."], "structure": {"cell": {"a": 4.423, "b": 13.222, "c": 6.254}, "sites": [["Mg", "2a", 0, 0, 0], ["Mg", "4i", 0, 0.3339, 0], ["Mg", "4j", 0, 0.3309, 0.5], ["Zr", "2d", 0, 0, 0.5], ["Ir", "4l", 0, 0.5, 0.2459], ["Ir", "8n", 0, 0.1677, 0.2471]], "relaxed_in": "r²SCAN", "starting_structure": "a calculated one from the Alexandria database"}, "values": {"mean_charges_e": {"Mg": 1.62, "Zr": 1.77, "Ir": -1.64}, "mean_basin_volumes_Å3": {"Mg": 4.8, "Zr": 11.5, "Ir": 24.5}}, "ground_state": {"method": "r²SCAN", "program": "our DFT code", "energy_above_hull_meV_per_atom": 34, "magnetic_order": "none"}, "run_times": {"this_property": ["Our DFT code, r²SCAN single point with Bader charges (12 atoms, 480 k-points): 36 s on 4 vCPUs (AMD EPYC)."]}}